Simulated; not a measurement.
{"formula": "FeTe2", "space_group": "Pnnm", "property": "an insulator's gap by self-consistent GW, the same whatever the starting functional", "method": {"name": "QSGW, starting from the crystal as relaxed in r²SCAN", "program": "VASP 6.6.1; our DFT code", "as_run": ["QSGW, by VASP on top of our DFT code's G₀W₀, on the structure that r²SCAN relaxed in our DFT code, without spin–orbit coupling or phonons. Starting from HSE06, the levels and orbitals are iterated in both G and the screening."], "by_quantity": ["band gap, least direct gap: QSGW"], "in_general": "Quasiparticle self-consistent GW iterates the levels and orbitals until they reproduce themselves, so it doesn't depend on the starting functional. Its screening lacks the attraction between electrons and holes and is too weak, so its gaps were 0.55 eV wider than measured ones on average over 154 crystals (Großmann and colleagues, 2025). Spin–orbit coupling and phonons, which both narrow gaps, are left out. Our DFT code calculates the first step and VASP the further cycles. Our own scripts extrapolate the first step in plane waves and k-points, add the cycles' change, corrected for their coarse mesh, and interpolate onto denser bands."}, "notes": ["QSGW, by VASP on top of our DFT code's G₀W₀, on the structure that r²SCAN relaxed in our DFT code, without spin–orbit coupling or phonons. Starting from HSE06, the levels and orbitals are iterated in both G and the screening."], "structure": {"cell": {"a": 5.246, "b": 6.246, "c": 3.88}, "sites": [["Fe", "2a", 0, 0, 0], ["Te", "4g", 0.2241, 0.363, 0]], "relaxed_in": "r²SCAN", "starting_structure": "a calculated one from the Materials Project"}, "values": {"band_gap_by_QSGW_in_eV": 0.78, "least_direct_gap_by_QSGW_in_eV": 1.18}, "notes_on_the_results": {"notes": ["Band gap by QSGW: 0.78 eV, indirect, from a point near k = (0.28, 0, 0) to the zone-boundary point k = (0, 0.5, 0.5). The least direct gap is 1.18 eV, at a point near k = (0, 0.25, 0). Here k is in the reciprocal axes of the conventional cell.", "Between the two edge states HSE06 gives a gap of 1.13 eV, one step of GW from it gives 1.46 and QSGW gives 0.78.", "If the gap lies between d levels of Fe, it is among the least sure in GW, and two starts can differ by over 0.5 eV. Spin–orbit coupling narrows r²SCAN's gap by 0.03 eV, which isn't included."], "on_the_method": {"caveats": ["The numerical error is about ±0.22 eV, its largest part from the wide broadening with which the cycles were run."], "uncertainty_of_the_calculation": {"band gap": "0.22 eV"}}}, "run_times": {"this_calculation": ["Our DFT code, G₀W₀@HSE06 quasiparticle energies with their ground state, 5 runs (6 atoms): from 14 s (4 k-points, 660 bands, 165 eV screening cutoff) to 68 s (128 k-points, 337 bands, 100 eV screening cutoff) on 16 vCPUs, summing to 2.5 min.", "Our DFT code, G₀W₀@HSE06 quasiparticle energies with their ground state (6 atoms, 4 k-points, 337 bands, 100 eV screening cutoff): 14 s on 4 vCPUs (Intel Xeon).", "Our DFT code, r²SCAN single point with band energies, 2 runs (6 atoms, 200 k-points): 7 s (bands at 34 k-points) and 8 s (bands at 3 k-points) on 4 vCPUs (Intel Xeon).", "Our DFT code, r²SCAN+SOC single point with band energies (6 atoms, 120 k-points, with a search for the band edges over many further k-points): 7 s on 16 vCPUs (Intel Xeon)."]}}